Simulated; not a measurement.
{"series": "Adatoms on Ni(111) under 1.5% of biaxial tension", "what_changes": "the adatom", "about": "These values are gathered from the members' own records, and the series may have further members that aren't given here. A pair of members is compared in the methods that have both. The methods disagree on it if two put it in opposite orders, each by more than any stated margin, and it's otherwise too close to tell if one is within that margin. Signs are counted likewise. A percentage is null where the mean size is within the margin. Agreement between methods doesn't show that they're right.", "quantities": [{"quantity": "barrier for hopping, in the easiest direction, in eV", "methods_and_checks": ["Plane-wave PAW in the DFT code. Sites and paths were searched on a learned potential that was corrected to each member's first method, and were converged in every semilocal one, while any hybrid's values are single points. A barrier for hopping is the highest saddle on the lowest route that was found from the adatom's lowest site to a copy of it, less that site's energy. On flat faces, mostly of metals, r²SCAN+rVV10's barriers have a median error of 26% against 87 measurements, which misses our mark of 20%. No strained, capped, alloyed or partly covered metal was among them."], "members": [{"member": "Al", "RPBE": 0.079, "r²SCAN+rVV10": 0.09}, {"member": "Ti", "RPBE": 0.128, "r²SCAN+rVV10": 0.134}, {"member": "Mn", "RPBE": 0.065, "r²SCAN+rVV10": 0.078}, {"member": "Co", "RPBE": 0.101, "r²SCAN+rVV10": 0.074}, {"member": "Ni", "RPBE": 0.094, "r²SCAN+rVV10": 0.093}, {"member": "Cu", "RPBE": 0.069, "r²SCAN+rVV10": 0.093}, {"member": "Ru", "RPBE": 0.087, "r²SCAN+rVV10": 0.098}, {"member": "Ag", "RPBE": 0.047, "r²SCAN+rVV10": 0.063}, {"member": "Ta", "RPBE": 0.121, "r²SCAN+rVV10": 0.158}, {"member": "Ir", "RPBE": 0.074, "r²SCAN+rVV10": 0.079}, {"member": "Pt", "note": "Its own record lists a doubt, and the adatom is only metastable on the surface. A rearranged structure has an adsorption energy of -4.50 eV in RPBE.", "RPBE": 0.083, "r²SCAN+rVV10": 0.121}, {"member": "Au", "RPBE": 0.084, "r²SCAN+rVV10": 0.111}], "agreement": {"margin": 0.02, "r²SCAN+rVV10 against RPBE": {"on_each_member's_sign": {"agree": 12, "disagree": 0}, "on_each_pair's_order": {"agree": 24, "disagree": 0, "too_close_to_tell": 42}, "mean_difference": 0.0133, "mean_absolute_difference_as_percent_of_the_mean_size": 20.9, "mean_absolute_difference_in_changes_between_members_as_percent_of_their_mean_size": 75.6}}}, {"quantity": "adsorption energy, in eV", "methods_and_checks": ["Plane-wave PAW in the DFT code. Sites and paths were searched on a learned potential that was corrected to each member's first method, and were converged in every semilocal one, while any hybrid's values are single points. An adsorption energy is from the clean slab and the free atom, and is negative where the atom binds. Against 26 measured adsorption energies of metal atoms, nearly all on metals, r²SCAN+rVV10's median error is 26% (0.53 eV; always guessing the measured median gives 15%), and it binds too strongly in 21. That misses our mark of 10%."], "members": [{"member": "Al", "RPBE": -3.511, "r²SCAN+rVV10": -4.177}, {"member": "Ti", "RPBE": -4.908, "r²SCAN+rVV10": -4.953}, {"member": "Mn", "RPBE": -2.904, "r²SCAN+rVV10": -3.428}, {"member": "Co", "RPBE": -3.126, "r²SCAN+rVV10": -3.671}, {"member": "Ni", "RPBE": -3.114, "r²SCAN+rVV10": -3.602}, {"member": "Cu", "RPBE": -2.537, "r²SCAN+rVV10": -3.36}, {"member": "Ru", "RPBE": -4.008, "r²SCAN+rVV10": -4.659}, {"member": "Ag", "RPBE": -1.98, "r²SCAN+rVV10": -2.824}, {"member": "Ta", "RPBE": -5.966, "r²SCAN+rVV10": -6.564}, {"member": "Ir", "RPBE": -4.577, "r²SCAN+rVV10": -5.295}, {"member": "Pt", "note": "Its own record lists a doubt, and the adatom is only metastable on the surface. A rearranged structure has an adsorption energy of -4.50 eV in RPBE.", "RPBE": -4.147, "r²SCAN+rVV10": -5.125}, {"member": "Au", "RPBE": -2.576, "r²SCAN+rVV10": -3.629}], "agreement": {"margin": 0.02, "r²SCAN+rVV10 against RPBE": {"on_each_member's_sign": {"agree": 12, "disagree": 0}, "on_each_pair's_order": {"agree": 61, "disagree": 4, "too_close_to_tell": 1}, "mean_difference": -0.661, "mean_absolute_difference_as_percent_of_the_mean_size": 18.3, "mean_absolute_difference_in_changes_between_members_as_percent_of_their_mean_size": 22.0}}}]}